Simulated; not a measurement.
{"formula": "CuRhSnS4", "space_group": "Imma", "property": "electronic permittivity and Born charges", "method": {"name": "HSE06 perturbation theory, with the ions held, on the structure from r²SCAN", "program": "dft", "known_error": "In our tests of HSE06 on 19 crystals without moments, the electronic permittivity was typically 2% from the measured one, and at worst 35% too low."}, "notes": ["The indices and the reflectance, at normal incidence, hold well below the gap and above the vibrations, and the polarisability is by Clausius and Mossotti's relation. A single permittivity is a mean over directions, and the single index and the reflectance follow from the mean electronic permittivity. The principal indices are listed lowest first, and the birefringence is their spread.", "Tensors have x along a and y in the plane of a and b, and a Born tensor is that of the atom at its site's listed position, with a row for each direction of the field. An element's sites are numbered in the structure's order.", "The structure's stability wasn't tested in HSE06.", "The values leave out spin–orbit coupling.", "The remaining notes are on the crystal's structure and ground state.", "r²SCAN puts Cu's and Ag's filled d levels too high, so such a compound's gap is typically 0.6 to 1.1 eV too narrow, and can close."], "caution": "Some of these results are doubtful; see the notes after them.", "values": {"electronic_permittivity": 9.1, "refractive_index": 3.02, "principal_refractive_indices": [2.951, 2.999, 3.099], "birefringence": 0.147, "reflectance_below_the_gap": 0.252, "electronic_polarisability_Å3_per_formula_unit": 22.8, "electronic_permittivity_tensor": [[9.6, 0, 0], [0, 8.71, 0], [0, 0, 8.99]], "born_charges_e": [{"site": "Cu", "mean": 0.6, "tensor": [[0.34, 0, 0], [0, 0.8, 0], [0, 0, 0.66]]}, {"site": "Rh", "mean": 0.43, "tensor": [[1.4, 0, -0.17], [0, 0.02, 0], [-0.16, 0, -0.12]]}, {"site": "Sn", "mean": 3.97, "tensor": [[3.45, 0, 0], [0, 4.72, 1.69], [0, 1.81, 3.73]]}, {"site": "S1", "mean": -1.02, "tensor": [[-1.39, 0, 0], [0, -1.08, -0.28], [0, -0.27, -0.61]]}, {"site": "S2", "mean": -1.48, "tensor": [[-1.21, 0, 0.02], [0, -1.69, 0], [-0.07, 0, -1.53]]}]}, "structure": {"cell": {"a": 7.175, "b": 7.209, "c": 10.108}, "sites": [["Cu", "4e", 0, 0.25, 0.6304], ["Rh", "4c", 0.25, 0.25, 0.25], ["Sn", "4a", 0, 0, 0], ["S", "8h", 0, 0.0265, 0.2498], ["S", "8i", 0.2487, 0.25, 0.4864]], "relaxed_in": "r²SCAN", "starting_structure": "a calculated one from the Alexandria database"}, "ground_state": {"method": "r²SCAN", "program": "dft", "energy_above_hull_meV_per_atom": 0, "magnetic_order": "none"}, "notes_on_the_results": {"notes": ["Those differ slightly, which adds to the error of any difference between the runs, and can by itself fail a check.", "The field's first k-mesh was too coarse, so HSE06's response is from a finer one.", "Where the gap without exact exchange is narrow or closed, as it is here, HSE06's electronic permittivity can be far off."]}, "run_times": {"this_property": ["HSE06 single point (14 atoms, 3×3×3 k-mesh): 25 s on 16 vCPUs (Intel Xeon).", "HSE06 DFPT permittivity and Born charges with their ground state (14 atoms, 3×3×3 k-mesh): 21 min on 16 vCPUs (Intel Xeon).", "r²SCAN DFPT permittivity and Born charges with their ground state (14 atoms, 3×3×3 k-mesh): 1.8 min on 16 vCPUs (Intel Xeon).", "r²SCAN DFPT permittivity and Born charges with their ground state (14 atoms, 108 k-points, further k-points of its own for the field's response): 49 s on 16 vCPUs (AMD EPYC).", "HSE06 DFPT permittivity and Born charges with their ground state (14 atoms, 5×5×5 k-mesh, further k-points of its own for the field's response): 5.0 min on 32 vCPUs (Intel Xeon).", "Together these used 9.0 vCPU-hours."]}}